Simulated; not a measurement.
{"film": "PtSi", "face": "PtSi(011)", "precursor": "Pt(CH2CHCH2)2", "co_reactants": ["Si2Cl6", "H2"], "about": "A calculated cycle of thermal atomic layer deposition (ALD), in growth on one face of the film itself, so it says nothing of nucleation on another material. Its values are calculated, and use a measurement only where they say so. The precursor and the process may never have been tried, and volatility wasn't calculated. * marks an adsorbed species, (g) a gas and (s) a solid. Formulas show which atoms are joined, and no multiple bonds.", "caveat": "In rev-vdW-DF2's tests of this slab with Cl, CO and an adatom, a finer k-mesh than the energies' moved an energy of adsorption by up to 0.02 eV (1.4%), and more held layers by 0.11 eV (9.7%), where the percentages are of those energies' mean size.", "series": ["Thermal ALD on PtSi(011) with Si2Cl6 and then H2, in which the metal's precursor changes", "Thermal ALD on PtSi(011) from Pt(CH2CHCH2)2, in which the co-reactant changes", "Thermal ALD from Pt(CH2CHCH2)2 and Si2Cl6 and then H2, in which the film or its face changes"], "conditions": "Pt(CH2CHCH2)2 at 10 Pa for 2 s, then Si2Cl6 at 100 Pa for 10 s, then H2 at 100 Pa for 10 s, each followed by 5 s in vacuum.", "method": {"slab": "The slab was cut from the crystal at rev-vdW-DF2's lattice (a = 5.657, b = 3.626, c = 5.967 Å), and is 8.2 Å thick, with its lowest 50% of atoms held and Si outermost. In rev-vdW-DF2 it had the lowest surface energy of 37 endings of 9 low-index faces that aren't polar, each in its smallest cell, at chemical potentials midway between those of the film's equilibria with its two neighbouring solids.", "dft": "Plane-wave PAW DFT in our DFT code. Each adsorbed fragment and each step was calculated alone on a slab about 11 to 14 Å wide. Learned potentials proposed poses and paths, and rev-vdW-DF2 gave the structures and the adsorbates' harmonic vibrations. r²SCAN+rVV10, optB88-vdW and RPBE are single points on those. optB88-vdW is close kin to rev-vdW-DF2, so their agreement shows little. RPBE has no dispersion, and can leave a molecule unbound on those structures, which acts as a false barrier to its landing, so its kinetics means little for bulky precursors.", "network": "The steps were listed by rule: the loss of each ligand, the scissions of small fragments, chosen transfers of H and of ligands, and the ways to volatile products. A step outside that list may be faster. A metal complex or silane that any of our cycles doses is taken only in the pose in which it lands, even where a step makes it on the face. Some have a form that is lower by 0.2 to about 2 eV, so such a step can be far too slow. A larger ligand breaks down only by the one or two routes that a rough search with the learned potential PET-MAD found easiest, and takes H in one order. That choice matters: for one Ru precursor, adding other cycles' carbon fragments cut the growth 7 to 600 times, and the precursor's own deposition thousands of times.", "rates": "Harmonic transition-state theory, on the adsorbates' own modes less a saddle's lowest, with those under 50 cm⁻¹ raised to that, and ideal gases with their full entropy. There's no tunnelling, and equivalent paths count once. Diffusion and a molecule's landing in its adsorbed state are assumed to have no barrier. An atom joins or leaves a solid, with no barrier, as a bare adatom. On a flat face a lone one usually lies well above the solid, so the last ligand may leave more easily at a real step or island. A metal atom can also do so with one of the face's O, as at a kink, and in a further run with one halogen. Either can give etching, which may or may not be real. Where DFT's layers of a compound film's own elements, or of Al or Zn, gather into islands, atoms also pass straight between those and the solids, which can speed etching as well as growth, though a step's values are a lone adatom's. Other atoms first have to leave theirs.", "simulation": "Our own mean-field rate equations, with 15 sites a nm² and nothing fitted to measurements, ran from the clean face for up to 100 cycles. Residues can go on building up for thousands, so even a growth that isn't marked as still changing may later fall, or stop. By-products never return, one with a metal, Si or B but no C or H leaves no faster than its vapour pressure in that functional allows (where it isn't also a reactant, and the calculated solids and 100 Pa of O2 can make it up; RPBE's is often many powers of ten above the others', and can give false etching), and the face keeps its structure. In a cycle, residues stay on top and block the face, and a solid that their chemical potentials favour is only noted. The precursor was also run by itself, on the steps that all its cycles on this face share, and once more with its metal's carbides, nitrides, oxides and phosphides free to grow and one atomic layer of the film within reach. Any carbon of its own can also become graphite, with no barrier, in a third such run, and in no other. In those three its own O, and its N except on a nitride, are crowded as its other fragments are. No other solid has a surface of its own, so the model can miss the growth of an oxide that ends a real window. The cycles ended sooner only where they repeated exactly, or were very slow to integrate. Any others are marked as still changing if their deposit varied by over 5% plus 0.005 atoms a nm² in the last 30, unless they swing. A swing's mean can depend on the time steps. The metal and each calculated compound of the film's two elements can grow, with no barrier to nucleation or to mixing, though a bare metal atom reaches a compound only through its pure solid, and one atomic layer of the earlier film can react in each cycle, or in the whole of a reactant's run by itself. Many windows rest on that depth. Pt2Si3 is left out, as it's unstable to PtSi and Si at 300 °C in all four functionals. Si or B that nothing takes up stays adsorbed, so its dose limits itself by assumption. Bare foreign adatoms that are under 1e-20 a site name no solid, unless the face also holds islands of them, or bare carbon chains. A gas whose solids weren't calculated is assumed to have another halide's vapour pressure: PtCl2 takes PtI2's. In rev-vdW-DF2 at 300 °C, 37 pairs of one metal's like chlorides, bromides and iodides, of which at least one was under 100 Pa, differed by a mean 0.8 powers of ten (6% of the free energy of vaporisation), and Mo's and Rh's fluorides by up to 4.", "crowding": "A fragment's binding weakens as in DFT's layers of it, or of one with the same two or more atoms other than H, and steeply beyond the densest, which a small cell can make too sharp for a large ligand. Any other, and NH3, is raised by the layer's spreading pressure times its van der Waals footprint, and if it's volatile by at most its binding. Any attraction in DFT's layers is left out, unless single atoms gather into islands. A gas with a calculated vapour pressure counts as volatile above 1e-4 Pa, a sharp switch that can itself start or stop the growth. Only this cycle's own layers lend their curves, so another cycle on this face may crowd the same fragment differently. A molecule that may lie on top of the layer takes almost no room, so one that evaporates slowly can pile up past a layer. A metal complex's saddle is raised as its reactants are, and any other by the mean of its two sides. There are no hydrogen bonds between unlike species, so NH3 and H2O are hindered too much. In 5678 of our rev-vdW-DF2 calculations of a fragment or a saddle in a layer of another, made after this rule was chosen, the mean rise was 0.52 eV, and 0.80 eV by this rule, whose mean error was 0.50 eV (77% of the rises' mean size). 40% of those layers were of O, CO, Cl or F, and 75% on pure metals. A full layer can jam, since a step's products need their whole size in it, which can give a false lack of growth. Growth can be very sensitive to those sizes: making one residue 7% smaller cut one cycle's a hundredfold, and giving fragments that differ only in H their own sizes, in place of one, moved some onsets by over 200 K, in several functionals alike. The model also assumes that H crowds only H, that bare metal atoms crowd only each other, that a co-reactant's own O, N, halogen, Si, B, Al or Zn species crowd only each other (but for O beside a halide or oxide precursor), and that all the rest crowd each other. In DFT's layers those groups do crowd each other. The assumption stands in for a real layer's defects and for reactions on top of it, so the groups' amounts can add up to more than a real face holds. One further run has a single group. Where a layer was calculated in two cells, and its lone fragment binds more strongly in the wider one than in the narrower, that gain is left out, as is any smaller repulsion."}, "checks_against_measurements": ["This model missed our pass mark against published processes (70% of each outcome right, and temperatures within 50 K, better than guessing their median and 75% in order). So did an earlier version, whose cases guided its changes. It ran at its own doses, on flat faces, and is fitted to no case, but wasn't built blind to any. Growth counted, self-limited or not, at any temperature that the paper tried, unless one foreign solid stayed favoured. The figures are rev-vdW-DF2's. Its new cases are too few for a pass. Of 6 processes that grew the metal, it grew it in 3, but all of those are just old cases with one more dose. In 6 that grew an oxide or a nitride, it grew no metal, but nothing else either. For 7 precursors, its temperatures of decomposition were a mean 219 K from the published ones (42% of the absolute temperature; +162 K with its sign), or 120 K (23%; +40 K) if their carbon can become graphite, against 85 K for guessing their median. Many of the published ones are only upper bounds, and one is disputed. On the old cases, which are no test of the changes, it grew the metal in 19 of the 24 that did (RPBE in 4, and rev-vdW-DF2 in 2 if every adsorbate crowds every other), and wrongly in 3 of the 11 that didn't. It was off by 78 K (16%; +58 K) in 18 lowest reported temperatures of growth, against 47 K for guessing, and by 267 K (50%; +255 K) in 8 of decomposition, or 126 K (24%; +37 K) with graphite, against 86 K. Temperatures outside 50 to 650 °C count as those ends, and without graphite 9 of the 15 precursors didn't decompose below 650 °C. Most of the processes that grew the metal burn the ligands of Ru, Rh or Ir, and none confirms the model's growth from a chloride, or of a silicide or an aluminide.", "Against the tabulated enthalpies of 26 whole reactions of 12 precursors (halides, carbonyls and RuO₄), for each molecule of precursor, the mean absolute error was 1.57 eV (47% of the mean size) in rev-vdW-DF2, 1.59 (47%) in r²SCAN+rVV10, 1.94 (57%) in optB88-vdW and 1.76 (52%) in RPBE. Every one was too far uphill in every method, so the methods' spread doesn't show this error. VASP repeated three of them in all but RPBE, and was a further 0.05 to 0.36 eV uphill (2% to 13% of the error). In rev-vdW-DF2, 93 differences between them of over 0.3 eV (5.1 on average) were 15% off, and 95% had the right sign. So rev-vdW-DF2 missed our pass mark (0.5 eV and 15%). For 3 that burn two precursors' ligands, the mean absolute error was 5.53 eV (8.9% of the mean size) in rev-vdW-DF2, 4.46 (7.1%) in r²SCAN+rVV10, 5.67 (9.1%) in optB88-vdW and 4.88 (7.8%) in RPBE. So rev-vdW-DF2 missed our pass mark (the same).", "Against 15 barriers of small molecules on Ru, Rh, Ir and NiAl, derived from measurements (three are those of functionals that match molecular beams, one of them RPBE), the mean absolute error was 0.41 eV (46% of the mean size) in rev-vdW-DF2, 0.50 (55%) in r²SCAN+rVV10, 0.35 (39%) in optB88-vdW and 0.16 (18%) in RPBE. On average rev-vdW-DF2 put the 7 from the gas 0.56 eV (77%) too low, the 5 splittings on the surface 0.29 eV (31%) too low and the 3 recombinations 0.28 eV (22%) too high. In rev-vdW-DF2, 29 differences between them of over 0.2 eV (0.87 on average) were 58% off, and 86% had the right sign. So rev-vdW-DF2 missed our pass mark (0.2 eV and 25%, with differences under 50% off and 85% right in sign). RPBE met it. Trends between faces are barely tested. No measured case had a halogen, a precursor or a large ligand, or was on Mo or a silicide.", "Against 9 binding energies of H, O and small molecules on Ru, Rh and Ir, derived from measurements, the mean absolute error was 0.33 eV (29% of the mean size) in rev-vdW-DF2, 0.49 (43%) in r²SCAN+rVV10, 0.33 (29%) in optB88-vdW and 0.29 (25%) in RPBE. In rev-vdW-DF2, all of them were too strong. RPBE's error is mostly that of NH₃ and two alkanes, which it binds too weakly or not at all. In rev-vdW-DF2, 7 differences between them of over 0.2 eV (0.61 on average) were 25% off, and 100% had the right sign. So rev-vdW-DF2 missed our pass mark (0.2 eV and 25%, with differences under 50% off and 85% right in sign). Trends between faces are barely tested. No measured case had a halogen, a precursor or a large ligand, or was on Mo or a compound."], "this_network": {"fragments": 58, "steps": {"with a saddle": 79, "with no saddle on their lowest proposed path": 3, "with an estimated top": 1, "dropped, since a fragment of theirs falls apart by itself": 1}, "layers": 13}, "how_steps_are_given": "Each functional's list is the reaction energy and the barrier (electronic, in eV), and log10 of the rate constant per second at 200, 300 and 400 °C. All are for the bare face, and count from reactants that lie apart, so crowding changes them. A rate is the constant times each reactant's coverage, and a landing's is for one site at its dose's pressure. The bonds and the prefactor are rev-vdW-DF2's, and the prefactor goes with the electronic barrier at 300 °C. The lists of fastest steps rank only scissions, chosen transfers and desorption, and not additions or most other reverse steps, which may be faster.", "cycle": {"simulation": "rev-vdW-DF2's at 300 °C", "outcome": "self-limited growth, off the film's composition, with solid C favoured", "its last cycle's balance for each Pt atom, to two figures, without traces but with side reactions, which an endless supply of gas can make huge": "Pt(CH2CHCH2)2(g) + H2(g) → Pt(s) + 2 CH3CHCH2(g)", "route": "One closed route along that cycle's net flows, for one unit of Pt. Others run beside it, so its net reaction needn't be the balance. On balance this route takes up no Si2Cl6.", "net": {"reaction": "Pt(CH2CHCH2)2(g) + H2(g) → Pt(s) + 2 CH3CHCH2(g)", "electronic energy, and free energy at 200, 300 and 400 °C with each gas at 1 bar, in eV": {"rev-vdW-DF2": [-1.93, -2.06, -2.12, -2.18], "r²SCAN+rVV10": [-2.04, -2.17, -2.23, -2.29], "optB88-vdW": [-1.96, -2.09, -2.16, -2.21], "RPBE": [-1.71, -1.84, -1.9, -1.96]}, "agreement": "The functionals agree on the sign at 300 °C, where they differ by up to 0.33 eV, or 16% of its mean size.", "by_other_methods": {"about": "Enthalpy at 298 K, partly from measurement. The gases and the solid's free atoms are in each method, in Gaussians, with rev-vdW-DF2's vibrations. The atoms condense by their elements' measured enthalpies of sublimation (CRC Handbook, 2000), and a compound forms from its elements in rev-vdW-DF2. It has no spin–orbit coupling, whose lowering of a heavy atom would put deposition further downhill. No rate or simulation uses it. Against the tabulated enthalpies of 12 reductions of gaseous halides and oxides by H₂, the mean absolute error was 0.46 eV (20% of the mean size) in ωB97M-V, 0.55 (23%) in ωB97M(2) and 0.35 (15%) in CCSD(T). So ωB97M-V missed our pass mark (0.5 eV and 15%). On the 26 reactions by which the slabs' methods were checked, the mean absolute error was 0.72 eV (21% of the mean size) in ωB97M-V, 0.85 (25%) in ωB97M(2) and 0.32 (9.4%) in CCSD(T). On the 3 that burn ligands, the mean absolute error was 1.68 eV (2.7% of the mean size) in ωB97M-V, 1.68 (2.7%) in ωB97M(2) and 0.32 (2.1%) in CCSD(T) (on the 1 that gave a value). No scored case had Rh or Ir.", "enthalpy_at_25_°C_eV": {"CCSD(T)": -1.95, "ωB97M-V": -2.32, "ωB97M(2)": -1.83}}}, "doses": [{"dose": "Pt(CH2CHCH2)2", "sum": "Pt(CH2CHCH2)2(g) → Pt(s) + CH3CHCH2(g) + CH2CHCH*", "steps": [{"step": "Pt(CH2CHCH2)2(g) → Pt(CH2CHCH2)2*", "rev-vdW-DF2": [-3.88, 0.0, 3.7, 3.6, 3.6], "r²SCAN+rVV10": [-4.45, 0.0, 3.7, 3.6, 3.6], "optB88-vdW": [-3.94, 0.0, 3.7, 3.6, 3.6], "RPBE": [-2.41, 0.0, 3.7, 3.6, 3.6]}, {"step": "Pt(CH2CHCH2)2* → Pt(CH2CHCH2)(CH2CHCH)* + H*", "rev-vdW-DF2": [-0.28, 0.97, 3.6, 5.2, 6.3], "r²SCAN+rVV10": [-0.48, 1.0, 3.3, 4.9, 6.0], "optB88-vdW": [-0.22, 1.03, 3.0, 4.6, 5.8], "RPBE": [-0.2, 0.95, 3.9, 5.4, 6.4], "bonds_at_the_saddle": "C–H 1.72 Å", "log10_prefactor": 13.7}, {"step": "Pt(CH2CHCH2)(CH2CHCH)* → Pt(CH2CHCH2)* + CH2CHCH*", "rev-vdW-DF2": [-0.19, 0.36, 9.1, 9.8, 10.2], "r²SCAN+rVV10": [-0.26, 0.44, 8.3, 9.1, 9.7], "optB88-vdW": [-0.2, 0.37, 9.1, 9.8, 10.2], "RPBE": [-0.34, 0.44, 8.3, 9.1, 9.7], "bonds_at_the_saddle": "Pt–C 2.47 Å", "log10_prefactor": 13.0}, {"step": "Pt(CH2CHCH2)* → Pt* + CH2CHCH2*", "rev-vdW-DF2": [0.33, 0.5, 7.4, 8.3, 8.9], "r²SCAN+rVV10": [0.31, 0.51, 7.2, 8.1, 8.7], "optB88-vdW": [0.36, 0.52, 7.2, 8.1, 8.7], "RPBE": [0.4, 0.54, 6.9, 7.9, 8.5], "bonds_at_the_saddle": "Pt–C 2.71 Å", "log10_prefactor": 12.6}, {"step": "CH2CHCH2* + H* → CH3CHCH2*", "note": "Its lowest proposed path had no saddle. Any further barrier is the height of a pose on that path over the lowest one.", "rev-vdW-DF2": [0.04, 1.15, 1.0, 3.2, 4.7], "r²SCAN+rVV10": [0.19, 1.4, -1.7, 1.0, 2.8], "optB88-vdW": [-0.03, 1.09, 1.6, 3.6, 5.1], "RPBE": [-0.14, 0.97, 2.9, 4.8, 6.1], "log10_prefactor": 13.2}, {"step": "CH3CHCH2* → CH3CHCH2(g)", "rev-vdW-DF2": [1.72, 1.72, 0.3, 3.3, 5.4], "r²SCAN+rVV10": [2.05, 2.05, -3.2, 0.4, 3.0], "optB88-vdW": [1.71, 1.71, 0.4, 3.5, 5.6], "RPBE": [1.1, 1.1, 7.0, 8.9, 10.2], "log10_prefactor": 18.5}, {"step": "Pt* → Pt(s)", "reaction_energy_eV": {"rev-vdW-DF2": -0.51, "r²SCAN+rVV10": -0.51, "optB88-vdW": -0.49, "RPBE": -0.42}}]}, {"dose": "H2", "sum": "CH2CHCH* + H2(g) → CH3CHCH2(g)", "steps": [{"step": "H2(g) → H2*", "rev-vdW-DF2": [-0.05, 0.0, 5.8, 5.7, 5.7], "r²SCAN+rVV10": [-0.05, 0.0, 5.8, 5.7, 5.7], "optB88-vdW": [-0.07, 0.0, 5.8, 5.7, 5.7], "RPBE": [0.01, 0.01, 5.8, 5.7, 5.7]}, {"step": "H2* → 2 H*", "rev-vdW-DF2": [-1.23, 0.43, 6.1, 6.7, 7.1], "r²SCAN+rVV10": [-1.59, 0.31, 7.4, 7.8, 8.0], "optB88-vdW": [-1.2, 0.5, 5.3, 6.1, 6.6], "RPBE": [-1.2, 0.5, 5.4, 6.1, 6.6], "bonds_at_the_saddle": "H–H 0.98 Å", "log10_prefactor": 10.5}, {"step": "CH2CHCH* + H* → CH2CHCH2*", "rev-vdW-DF2": [0.36, 1.46, -2.1, 0.5, 2.3], "r²SCAN+rVV10": [0.49, 1.66, -4.3, -1.3, 0.8], "optB88-vdW": [0.44, 1.54, -3.0, -0.3, 1.7], "RPBE": [0.53, 1.58, -3.4, -0.6, 1.4], "bonds_at_the_saddle": "C–H 1.41 Å", "log10_prefactor": 13.3}, {"step": "CH2CHCH2* + H* → CH3CHCH2*", "values": "as above"}, {"step": "CH3CHCH2* → CH3CHCH2(g)", "values": "as above"}]}]}, "competing_reactions": {"fastest_steps_of_each_reactant_and_ligand": {"Pt(CH2CHCH2)2*": [{"step": "Pt(CH2CHCH2)2* → Pt(CH2CHCH2)* + CH2CHCH2*", "rev-vdW-DF2": [-0.12, 0.56, 7.4, 8.4, 9.1], "r²SCAN+rVV10": [-0.24, 0.57, 7.3, 8.3, 9.0], "optB88-vdW": [0.02, 0.51, 7.9, 8.8, 9.5], "RPBE": [0.0, 0.4, 9.1, 9.9, 10.4], "bonds_at_the_saddle": "Pt–C 3.05 Å", "log10_prefactor": 13.3}, {"step": "Pt(CH2CHCH2)2* → Pt(CH2CHCH2)(CH2CHCH)* + H*", "values": "as above"}, {"step": "Pt(CH2CHCH2)2* + H* → Pt(CH2CHCH2)* + CH3CHCH2*", "note": "Its top is the highest of several saddles.", "rev-vdW-DF2": [-0.08, -6.2, -2.9, -0.6], "r²SCAN+rVV10": [-0.05, 2.05, -8.1, -4.5, -1.9], "optB88-vdW": [-0.01, 1.9, -6.5, -3.1, -0.8], "RPBE": [-0.14, 1.94, -6.9, -3.5, -1.0], "bonds_at_the_saddle": "Pt–C 2.31 Å, C–H 1.50 Å", "log10_prefactor": 13.6}, {"step": "Pt(CH2CHCH2)2* → Pt(CH2CHCH2)2(g)", "rev-vdW-DF2": [3.88, 3.88, -22.7, -15.7, -10.8], "r²SCAN+rVV10": [4.45, 4.45, -28.8, -20.7, -15.0], "optB88-vdW": [3.94, 3.94, -23.3, -16.2, -11.2], "RPBE": [2.41, 2.41, -7.1, -2.8, 0.2], "log10_prefactor": 18.4}], "Si2Cl6*": [{"step": "Si2Cl6* → Si2Cl6(g)", "rev-vdW-DF2": [0.51, 0.51, 12.1, 12.9, 13.1], "r²SCAN+rVV10": [0.57, 0.57, 11.5, 12.3, 12.9], "optB88-vdW": [0.67, 0.67, 10.4, 11.4, 12.1], "RPBE": [-0.34, 0.0, 13.0, 13.1, 13.1], "log10_prefactor": 17.3}, {"step": "Si2Cl6* → SiCl2SiCl3* + Cl*", "rev-vdW-DF2": [-1.53, 0.41, 8.0, 8.7, 9.3], "r²SCAN+rVV10": [-1.79, 0.38, 8.3, 9.0, 9.5], "optB88-vdW": [-1.5, 0.46, 7.5, 8.3, 8.9], "RPBE": [-1.31, 0.84, 3.4, 4.9, 6.0], "bonds_at_the_saddle": "Si–Cl 2.21 Å", "log10_prefactor": 12.3}, {"step": "Si2Cl6* → 2 SiCl3*", "note": "Its top is the highest of several saddles.", "rev-vdW-DF2": [-1.73, 0.45, 7.7, 8.5, 9.1], "r²SCAN+rVV10": [-2.02, 0.43, 8.0, 8.7, 9.3], "optB88-vdW": [-1.68, 0.51, 7.0, 8.0, 8.6], "RPBE": [-1.48, 0.94, 2.5, 4.2, 5.4], "bonds_at_the_saddle": "Si–Si 2.40 Å", "log10_prefactor": 12.5}], "H2*": [{"step": "H2* → H2(g)", "rev-vdW-DF2": [0.05, 0.05, 11.8, 11.7, 11.6], "r²SCAN+rVV10": [0.05, 0.05, 11.8, 11.8, 11.7], "optB88-vdW": [0.07, 0.07, 11.6, 11.5, 11.5], "RPBE": [-0.01, 0.0, 12.4, 12.3, 12.1], "log10_prefactor": 12.2}, {"step": "H2* → 2 H*", "values": "as above"}], "CH2CHCH2*": [{"step": "CH2CHCH2* → CH2CHCH* + H*", "rev-vdW-DF2": [-0.36, 1.1, 3.0, 4.8, 6.1], "r²SCAN+rVV10": [-0.49, 1.17, 2.3, 4.2, 5.6], "optB88-vdW": [-0.44, 1.1, 3.1, 4.9, 6.1], "RPBE": [-0.53, 1.05, 3.6, 5.3, 6.5], "bonds_at_the_saddle": "C–H 1.41 Å", "log10_prefactor": 14.5}, {"step": "CH2CHCH2* → CH2CH* + CH2*", "rev-vdW-DF2": [0.85, 2.09, -7.3, -3.5, -0.8], "r²SCAN+rVV10": [0.88, 2.06, -6.9, -3.2, -0.5], "optB88-vdW": [0.74, 1.95, -5.8, -2.3, 0.2], "RPBE": [0.71, 1.87, -4.9, -1.5, 0.9], "bonds_at_the_saddle": "C–C 2.19 Å", "log10_prefactor": 14.9}]}, "the_precursor_alone": {"about": "One dose and purge of the precursor on the clean face at 400 °C, in rev-vdW-DF2's simulation.", "gases_given_off_less_taken_up_per_nm2": {"Pt(CH2CHCH2)2(g)": -4.4, "CH3CHCH2(g)": 2.2, "H2(g)": 1.5, "C2H2(g)": 0.0093, "C2H4(g)": 0.0067}, "left_on_each_nm2": {"CH2CHCH*": 5.1, "SiCH2CHCH2*": 1.6, "Pt*": 0.095}, "one_of_its_routes": "PtSi(s) + Pt(CH2CHCH2)2(g) → Pt2Si(s) + CH3CHCH2(g) + CH2CHCH*", "steps": [{"step": "Pt(CH2CHCH2)2(g) → Pt(CH2CHCH2)2*", "values": "as above"}, {"step": "Pt(CH2CHCH2)2* → Pt(CH2CHCH2)* + CH2CHCH2*", "values": "as above"}, {"step": "Pt(CH2CHCH2)* → Pt* + CH2CHCH2*", "values": "as above"}, {"step": "CH2CHCH2* → CH2CHCH* + H*", "values": "as above"}, {"step": "CH2CHCH2* + H* → CH3CHCH2*", "values": "as above"}, {"step": "CH3CHCH2* → CH3CHCH2(g)", "values": "as above"}, {"step": "Pt* → Pt(s)", "values": "as above"}, {"step": "2 PtSi(s) → Pt2Si(s) + Si*", "reaction_energy_eV": {"rev-vdW-DF2": 0.81, "r²SCAN+rVV10": 0.72, "optB88-vdW": 0.77, "RPBE": 0.7}}, {"step": "Pt(s) + Si* → PtSi(s)", "reaction_energy_eV": {"rev-vdW-DF2": -1.54, "r²SCAN+rVV10": -1.6, "optB88-vdW": -1.52, "RPBE": -1.53}}]}, "by_thermodynamics": {"about": "Each reactant's most favourable overall reaction by itself or with the film, whatever its rate, among the calculated solids and this network's gases, by rev-vdW-DF2's free energy at 300 °C.", "Pt(CH2CHCH2)2": {"reaction": "PtSi(s) + Pt(CH2CHCH2)2(g) → Pt2Si(s) + 7/2 C(s) + 5/2 CH4(g)", "electronic energy, and free energy at 200, 300 and 400 °C with each gas at 1 bar, in eV": {"rev-vdW-DF2": [-4.88, -5.68, -5.83, -5.97], "r²SCAN+rVV10": [-5.2, -5.99, -6.15, -6.29], "optB88-vdW": [-4.94, -5.74, -5.89, -6.04], "RPBE": [-4.13, -4.93, -5.08, -5.23]}, "agreement": "The functionals agree on the sign at 300 °C, where they differ by up to 1.07 eV, or 19% of its mean size."}, "Si2Cl6": {"reaction": "Si2Cl6(g) → 1/2 Si(s) + 3/2 SiCl4(g)", "electronic energy, and free energy at 200, 300 and 400 °C with each gas at 1 bar, in eV": {"rev-vdW-DF2": [-0.11, -0.37, -0.41, -0.46], "r²SCAN+rVV10": [-0.16, -0.42, -0.46, -0.51], "optB88-vdW": [-0.07, -0.33, -0.38, -0.42], "RPBE": [-0.11, -0.38, -0.42, -0.47]}, "agreement": "The functionals agree on the sign at 300 °C, where they differ by up to 0.08 eV, or 19% of its mean size."}, "H2": "none"}, "decomposition_in_the_gas": {"method": "Single points in Gaussian bases in our DFT code, on PBE0-D3(BJ) structures, for the single steps that a search with the learned potential OrbMol-v2 found likeliest. Saddles have transition-state theory's rates, and bonds that break without one a ceiling, from rejoining at every collision. The rates are for 10 Pa of the vapour in 100 Pa of N2, and are forward ones alone, so less is lost where the products rejoin. Surfaces, chains and routes of several steps aren't counted, and can be far faster. Against 5 measured rates of silanes' and aluminium alkyls' eliminations at high pressure, the rates were off by a mean factor of 18.1 in ωB97M-V, 19.8 in PBE0-D3(BJ) and 86.0 in r²SCAN-D4. As free-energy barriers, in ωB97M-V, 8 differences between them of over 0.2 eV (0.68 on average) were 29% off, and 100% had the right sign. So ωB97M-V missed our pass mark (tenfold, with differences under 50% off and 85% right in sign). No transition metal's rate was checked, nor the slowing at low pressure. These rates aren't in the simulation.", "Pt(CH2CHCH2)2": {"fastest_at_400_°C": "Pt(CH2CHCH2)2 → PtH(CH2CHCH2) + CH2CCH2", "log10 of a ceiling on the calculated channels' forward rate per second at 200, 300 and 400 °C": {"ωB97M-V": [-9.5, -4.4, -0.8], "PBE0-D3(BJ)": [-10.9, -5.5, -1.8], "r²SCAN-D4": [-9.6, -4.4, -0.8], "ωB97M(2)": [-11.7, -6.2, -2.3], "CCSD(T)": [-9.8, -4.7, -1.0]}}, "Si2Cl6": {"fastest_at_400_°C": "Si2Cl6 → SiCl4 + SiCl2", "log10 of the calculated channels' forward rate per second at 200, 300 and 400 °C": {"ωB97M-V": [-7.2, -3.5, -1.0], "PBE0-D3(BJ)": [-7.7, -3.9, -1.3], "r²SCAN-D4": [-7.7, -4.0, -1.3], "ωB97M(2)": [-8.3, -4.4, -1.7], "CCSD(T)": [-8.8, -4.8, -2.1]}}, "H2": {"fastest_at_400_°C": "H2 → 2 H", "log10 of a ceiling on the calculated channels' forward rate per second at 200, 300 and 400 °C": {"ωB97M-V": [-39.8, -31.6, -25.8], "PBE0-D3(BJ)": [-38.0, -30.1, -24.5], "r²SCAN-D4": [-39.4, -31.3, -25.6], "ωB97M(2)": [-39.8, -31.6, -25.8], "CCSD(T)": [-40.2, -31.9, -26.1]}}}}, "simulated_growth": {"about": "Simulated every 25 °C. Growth is the metal's atoms a nm² in the last cycle, and counts from 0.15. It's unlimited, as in chemical vapour deposition, if it's over 30 or if a dose of the precursor by itself still deposits over a quarter as much after 200 to 1,900 s of it, on the shared steps, which lack any traps or routes that this cycle's add. That deposit may then still be changing, by tenfold or more. What one reactant deposits otherwise is named at about that share, and etching is a net loss of the metal. Such rates assume an endless supply of gas. Self-limited growth needn't be saturated, since the cycle may clear the residues that stop a reactant by itself. A window is where growth is self-limited, the metal's share of the deposit is within 9 at.% of the film's, the precursor doesn't go on depositing with its residues, and no foreign solid is named. One is named only if it's favoured at the end of every dose (in unlimited growth, of the precursor's), among the elements and the incomplete set of compounds, nearly all binary, that were calculated. The face also has to hold over one atom a nm² of each of its foreign elements, even if only in whole ligands, so a solid may be favoured within a window too. Of several, the one that gains most for each of its atoms is named, though another may be more stable. All four functionals put every checked deposition from a halide, a carbonyl or RuO4 too far uphill, by about half of its enthalpy's mean size, so a lack of growth, or etching, may be false even where they agree.", "doubt": "Any metal from the precursor by itself grows at this compound face's rates, though it would soon cover the face, so such growth may be false. The precursor's carbon has no sink in the model's main runs, so any that stays shuts the face, and limits the growth by assumption. A lack of deposition by the precursor alone, or a window's upper end, is therefore no sign that it's stable. In the other limit, if its carbon can also become graphite with no barrier, which may be too easy, the precursor alone first goes on depositing at 450 °C in rev-vdW-DF2. Only bare C atoms and chains become graphite, so any other fragments can jam the face, and delay that by over 100 K. At 175 °C in rev-vdW-DF2; 225 °C in r²SCAN+rVV10, where no growth is given, Pt starts to deposit within 200 more cycles, though perhaps not as the pure film. A functional was run so long at one temperature at most, so growth may start late at others too. Near or below the simulated amounts of Pt*, DFT's layers rebuild the face or react, so their saturation is unsure, and a real face may go on reacting.", "rev-vdW-DF2": {"outcomes": {"50 to 175 °C": "no growth of PtSi", "200 to 250 °C": "self-limited growth, off the film's composition", "275 to 300 °C": "self-limited growth, off the film's composition, with solid C favoured", "325 to 450 °C": "self-limited growth, off the film's composition", "475 to 650 °C": "unlimited growth, off the film's composition, with solid C favoured"}, "°C": [100, 150, 200, 250, 300, 350, 400], "Pt in a cycle": [0, 0.051, 0.59, 2.6, 4.0, 3.9, 3.6], "Si in a cycle": [0, 0.012, 0, 0, 0, 0.011, 0.086], "Pt from the precursor alone, with no sink for its carbon": [0, 0, 0, 0, 0, 0, 0.0081], "Pt from the precursor alone, if its residues can form solids, and its carbon graphite, with no barrier": [0, 0, 0, 0, 0, 0, 0.012], "still_changing_in_the_last_cycle": "150 °C", "earlier_cycles_that_did_grow_where_the_last_doesn't,_if_ten_or_more": {"175 °C": 31}, "C left in broken ligands by its first dose": [19, 20, 21, 22, 20, 20, 20], "at_175_°C_where_the_cycles_give_no_growth": {"left_on_each_nm2": {"Pt*": 12, "H*": 5.1, "Cl*": 5.1, "CH2CHCH*": 4.9}, "Pt in a cycle, as the mean of the last 20 of 200 more": 0.23, "most_limiting_step": "CH2CHCH2* + H* → CH3CHCH2*, in the dose and purge of Pt(CH2CHCH2)2. Its barrier on the bare face is 1.15 eV. Made ten times faster both ways, it raises the growth a few cycles later from 0.22 to 0.59, the most of 8 tried that pile up no residue. Over the last 20 of 200 more cycles the mean growth is 0.59 with that haste, and 0.23 without."}}, "r²SCAN+rVV10": {"outcomes": {"50 to 225 °C": "no growth of PtSi", "250 °C": "self-limited growth, off the film's composition", "275 to 425 °C": "self-limited growth, off the film's composition, with solid C favoured", "450 to 500 °C": "self-limited growth, off the film's composition", "525 to 650 °C": "unlimited growth, off the film's composition, with solid C favoured"}, "°C": [100, 150, 200, 250, 300, 350, 400], "Pt in a cycle": [0, 0.0091, 0, 0.35, 1.2, 2.3, 2.5], "Si in a cycle": [0, 0, 0, 0, 0, 0, 0], "Pt from the precursor alone, with no sink for its carbon": [0, 0, 0, 0, 0, 0, 0], "Pt from the precursor alone, if its residues can form solids, and its carbon graphite, with no barrier": [0, 0, 0, 0, 0, 0, 0], "still_changing_in_the_last_cycle": "200 and 250 °C", "earlier_cycles_that_did_grow_where_the_last_doesn't,_if_ten_or_more": {"225 °C": 17}, "C left in broken ligands by its first dose": [20, 22, 22, 23, 22, 21, 21], "at_225_°C_where_the_cycles_give_no_growth": {"left_on_each_nm2": {"Pt*": 7.5, "H*": 5.1, "Cl*": 5.1, "CH2CHCH*": 4.9}, "Pt in a cycle, as the mean of the last 20 of 200 more": 0.32, "most_limiting_step": "CH2CHCH2* + H* → CH3CHCH2*, in the dose and purge of Pt(CH2CHCH2)2. Its barrier on the bare face is 1.40 eV. Made ten times faster both ways, it raises the growth a few cycles later from 0.00052 to 0.0029, the most of 8 tried that pile up no residue. Over the last 20 of 200 more cycles the mean growth is 0.74 with that haste, and 0.32 without."}}, "optB88-vdW": {"outcomes": {"50 to 200 °C": "no growth of PtSi", "225 to 250 °C": "self-limited growth, off the film's composition", "275 to 325 °C": "self-limited growth, off the film's composition, with solid C favoured", "350 to 475 °C": "self-limited growth, off the film's composition", "500 to 650 °C": "unlimited growth, off the film's composition, with solid C favoured"}, "°C": [100, 150, 200, 250, 300, 350, 400], "Pt in a cycle": [0, 0.025, 0, 1.0, 3.0, 3.7, 3.5], "Si in a cycle": [0, 0.012, 0, 0, 0, 0.0067, 0.044], "Pt from the precursor alone, with no sink for its carbon": [0, 0, 0, 0, 0, 0, 0], "Pt from the precursor alone, if its residues can form solids, and its carbon graphite, with no barrier": [0, 0, 0, 0, 0, 0, 0], "still_changing_in_the_last_cycle": "50 and 175 °C", "earlier_cycles_that_did_grow_where_the_last_doesn't,_if_ten_or_more": {"200 °C": 10}, "C left in broken ligands by its first dose": [21, 22, 23, 22, 20, 20, 20], "at_200_°C_where_the_cycles_give_no_growth": {"left_on_each_nm2": {"Pt*": 7.1, "Cl*": 5.1, "H*": 5.0, "CH2CHCH*": 5.0}, "most_limiting_step": "CH2CHCH2* + H* → CH3CHCH2*, in the dose and purge of Pt(CH2CHCH2)2. Its barrier on the bare face is 1.09 eV. Made ten times faster both ways, it raises the growth a few cycles later from 0.00017 to 0.00028, the most of 8 tried that pile up no residue. Over the last 20 of 200 more cycles the mean growth is 0.29 with that haste, and 0.15 without."}}, "RPBE": {"outcomes": {"50 to 200 °C": "no growth of PtSi", "225 to 250 °C": "self-limited growth, off the film's composition", "275 to 350 °C": "self-limited growth, off the film's composition, with solid C favoured", "375 to 500 °C": "self-limited growth, off the film's composition", "525 to 650 °C": "unlimited growth, off the film's composition, with solid C favoured"}, "°C": [100, 150, 200, 250, 300, 350, 400], "Pt in a cycle": [0, 0.015, 0, 0.86, 2.0, 2.9, 2.9], "Si in a cycle": [0, 0.0063, 0, 0, 0, 0, 0], "Pt from the precursor alone, with no sink for its carbon": [0, 0, 0, 0, 0, 0, 0], "Pt from the precursor alone, if its residues can form solids, and its carbon graphite, with no barrier": [0, 0, 0, 0, 0, 0, 0], "still_changing_in_the_last_cycle": "175 and 225 °C", "C left in broken ligands by its first dose": [22, 23, 21, 19, 15, 15, 15], "at_200_°C_where_the_cycles_give_no_growth": {"left_on_each_nm2": {"H*": 5.0, "CH2CHCH*": 5.0, "Pt*": 4.5}, "most_limiting_step": "CH2CHCH2* + H* → CH3CHCH2*, in the dose and purge of Pt(CH2CHCH2)2. Its barrier on the bare face is 0.97 eV. Made ten times faster both ways, it raises the growth a few cycles later from 1.3e-05 to 3.5e-05, the most of 10 tried that pile up no residue. Over the last 20 of 200 more cycles the mean growth is 0.15 with that haste, and 0.088 without."}}, "rev-vdW-DF2, if every adsorbate crowds every other": {"50 to 300 °C": "no growth of PtSi", "325 to 500 °C": "no growth of PtSi, with solid C favoured", "525 °C": "self-limited growth, off the film's composition, with solid C favoured", "550 to 575 °C": "self-limited growth, off the film's composition", "600 to 650 °C": "unlimited growth, off the film's composition, with solid C favoured"}, "rev-vdW-DF2, if a metal atom can join or leave the film with one halogen, as at a kink": {"50 to 175 °C": "no growth of PtSi", "200 to 250 °C": "self-limited growth, off the film's composition", "275 to 300 °C": "self-limited growth, off the film's composition, with solid C favoured", "325 to 450 °C": "self-limited growth, off the film's composition", "475 to 650 °C": "unlimited growth, off the film's composition, with solid C favoured"}}, "one_simulated_cycle": {"about": "Cycle 70 of rev-vdW-DF2's simulation at 300 °C, on each nm². Only the largest amounts are given.", "doses": [{"dose": "Pt(CH2CHCH2)2", "gases_given_off_less_taken_up": {"Pt(CH2CHCH2)2(g)": -4.0, "CH3CHCH2(g)": 3.5, "H2(g)": 0.96}, "left_after_its_purge": {"Pt*": 13, "Cl*": 5.1, "CH2CHCH*": 5.0, "H*": 1.7}, "change_in_solids": {"Pt(s)": 4.0}}, {"dose": "Si2Cl6", "gases_given_off_less_taken_up": {"H2(g)": 0.37, "CH3CHCH2(g)": 0.039}, "left_after_its_purge": {"Pt*": 13, "Cl*": 5.1, "CH2CHCH*": 5.0, "H*": 0.89}, "change_in_solids": {}}, {"dose": "H2", "gases_given_off_less_taken_up": {"H2(g)": -5.3, "CH3CHCH2(g)": 4.5}, "left_after_its_purge": {"Pt*": 13, "Cl*": 5.1, "H*": 2.5, "CH2CHCH*": 0.46}, "change_in_solids": {}}]}, "simulated_window_up_to_400_°C": {"rev-vdW-DF2": "none", "r²SCAN+rVV10": "none", "optB88-vdW": "none", "RPBE": "none", "agreement": "No functional has one.", "rev-vdW-DF2, if every adsorbate crowds every other": "none", "rev-vdW-DF2, if a metal atom can join or leave the film with one halogen, as at a kink": "none", "self-limited growth, without the window's other conditions": {"rev-vdW-DF2": "200 to 400 °C", "r²SCAN+rVV10": "250 to 400 °C", "optB88-vdW": "225 to 400 °C", "RPBE": "225 to 400 °C"}}}